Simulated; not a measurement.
{"material": "amorphous SiO₂/largely crystalline HfO₂ with an oxide layer of 75% Ca and 25% Nb", "family": "dipole layers between amorphous silica and largely crystalline hafnia", "design": {"dopant": "Nb", "codopant": "Ca", "share": 75}, "added_cations_1e14_per_cm2": {"Ca": 5.44, "Nb": 1.81}, "method": "Learned potentials made this structure. NEP89 quenched the two films, and PET-MAD relaxed them, and then, with every mass set to 25 u, melted the middle of the stack at 5000 K, held it at 3200 K for 4.5 ps, cooled it to 1400 K in 9 ps and then to 100 K, and relaxed it. r²SCAN at 500 eV (PAW, Γ point, dipole correction) then relaxed it for up to 12 steps, towards 0.12 eV/Å. Atoms tagged 0 stayed where the potentials put them, and those tagged 2 moved as one body. The undoped stacks' and crystalline oxides' values were calculated beforehand in the DFT code, with the same PAW files. A threshold shift is the vacuum step of a blank, which is the same stack with a layer of HfO₂, less this stack's.", "check_against_measurements": "This method missed its check: for six elements, differences between mean shifts were 0.32 V off, where 0.25 was allowed and predicting no change gives 0.44. That supports a large change's direction, and not its size. The other quantities are unchecked. No measured shift was compared for Ca. No measured shift was compared for Nb.", "limits": "There is no silicon channel, gate metal or fixed charge, and the layer was put at the interface by hand. The potentials have no explicit long-range electrostatics. PET-MAD's energies favour large dipoles more than r²SCAN's do, so it probably exaggerates differences between layers. The slab's free faces can set its gap. The melt's height is fixed by an assumed volume for each oxide, which the added thickness mostly repeats.", "note": "This is one small glass. Its step scatters from glass to glass by 0.6 to 1.2 V, depending on the layer, so only the mean of many is a prediction. A state's shares are as the DFT code divides it among the atoms, and another division would give other shares.", "zero_of_the_shifts": "The blank only adds HfO₂ to HfO₂, which should shift nothing, yet its vacuum step lies 0.26 ± 0.05 V from that of the stack with no layer, for an unknown cause. So the zero of these shifts is unsure by about that much, and those from the blank were mostly more negative than the measured ones.", "threshold_shift_of_all_cells_V": {"mean": -0.777, "standard_error": 0.077, "cells": 128, "mean_from_the_stack_with_no_layer": -0.513}, "r2SCAN": {"vacuum_step_hafnia_less_silica_eV": -0.476, "slab_gap_eV": 3.073, "highest_filled_state_shares": {"O": 0.94, "Si": 0.0, "Hf": 0.05, "Ca": 0.0, "Nb": 0.0}, "lowest_empty_state_shares": {"O": 0.31, "Si": 0.0, "Hf": 0.03, "Ca": 0.01, "Nb": 0.64}, "threshold_shift_V": -0.292, "largest_force_left_eV_per_angstrom": 0.065, "dopants": {"Ca": {"effective_coordination_number": 5.03, "oxygen_bond_angstrom": 2.36, "share_of_its_oxygens_on_Si": 0.61, "share_of_its_oxygens_on_Hf": 0.39}, "Nb": {"effective_coordination_number": 4.48, "oxygen_bond_angstrom": 1.904, "share_of_its_oxygens_on_Si": 0.11, "share_of_its_oxygens_on_Hf": 0.44}}, "Si_O_Si_bridges": 42, "oxygens_on_one_Si": 12, "O_O_bonds": 0}, "structure_from_the_learned_potentials": {"cell_angstrom": [10.5, 10.5, 29.0], "elements": "O Si Si O O Si Si O O Si O O O O O O Si Si O O O O O Si O O O O O Si O O Si Si Si O O O O O Si O Si O O Si O Si O O O O O O Si Si Si O Si O Si O O O O O Si Si Si O O O O O Hf O O O O O Hf O Hf O Hf O O O O Hf O O O O O Hf O Hf Hf O Hf O O Hf Hf O O O O Hf O O Hf O O Hf Hf O Hf Hf O Hf Hf O O O Hf O O O O Hf O Hf O O Hf Hf O O O O O O O O O Ca Ca O Nb Ca Ca Ca Nb O O O O O O O Ca", "tags": "1000100101101101111100110000111110100111001011001001100111001011001001112222122121212212112222211222212112121122122112121111112121122112221111111111111111111111111", "positions_angstrom": [[9.993, 3.388, 9.75], [0.858, 0.258, 6.592], [0.683, 7.931, 6.244], [0.767, 7.976, 7.874], [4.655, 3.148, 14.146], [5.648, 7.048, 6.498], [1.409, 3.101, 6.657], [5.071, 3.48, 11.515], [6.904, 7.275, 5.446], [1.2, 2.164, 12.244], [0.42, 8.662, 12.475], [8.52, 2.298, 8.119], [6.137, 3.136, 18.072], [6.203, 0.204, 11.818], [2.857, 6.079, 7.963], [1.105, 0.689, 12.821], [3.948, 3.695, 12.716], [3.828, 3.115, 15.64], [8.191, 0.793, 9.974], [2.083, 8.815, 10.025], [10.346, 3.455, 6.398], [1.143, 9.414, 5.71], [3.093, 8.405, 19.833], [8.817, 3.601, 12.424], [4.306, 6.373, 5.842], [8.108, 4.556, 6.898], [7.948, 8.412, 7.531], [8.141, 2.042, 5.646], [7.924, 3.317, 13.695], [8.674, 2.357, 9.728], [0.05, 6.772, 10.728], [3.85, 6.457, 10.342], [5.478, 3.325, 9.899], [8.178, 8.204, 5.91], [6.62, 0.512, 10.342], [1.36, 10.481, 8.114], [1.685, 6.778, 5.716], [1.404, 2.041, 10.643], [6.199, 9.6, 9.49], [3.647, 5.225, 13.005], [8.206, 0.493, 6.2], [6.148, 6.028, 7.646], [8.955, 6.258, 10.763], [6.993, 0.261, 7.294], [2.597, 2.839, 12.667], [0.81, 9.81, 13.61], [1.627, 2.932, 8.244], [8.802, 3.104, 6.723], [10.067, 9.341, 9.906], [5.395, 8.51, 7.228], [6.852, 3.969, 9.149], [8.063, 2.842, 11.181], [4.266, 4.058, 9.106], [9.749, 0.4, 6.714], [2.838, 5.842, 6.37], [1.111, 3.304, 9.691], [10.037, 8.323, 11.154], [4.803, 0.018, 14.219], [6.639, 9.308, 7.963], [1.596, 1.596, 6.024], [0.773, 3.17, 16.361], [2.412, 4.269, 6.084], [2.149, 9.414, 14.438], [8.813, 5.167, 11.926], [9.667, 7.594, 5.72], [8.064, 9.692, 5.205], [3.28, 5.354, 9.358], [0.899, 9.18, 8.965], [7.376, 5.182, 8.215], [8.353, 5.964, 9.282], [0.26, 1.622, 16.286], [1.917, 4.678, 10.109], [4.528, 6.613, 21.984], [4.198, 8.363, 23.795], [3.049, 10.113, 23.369], [7.006, 4.863, 23.748], [8.814, 3.259, 18.104], [9.451, 8.366, 23.792], [7.049, 10.117, 21.789], [3.64, 2.801, 18.777], [0.385, 1.363, 22.262], [8.775, 8.488, 16.287], [5.642, 4.862, 22.27], [8.46, 4.976, 19.918], [3.052, 3.113, 23.366], [1.754, 4.869, 23.745], [0.699, 6.628, 18.179], [7.055, 6.607, 21.787], [10.18, 4.314, 16.097], [7.449, 10.212, 19.683], [4.525, 3.113, 21.976], [4.524, 10.116, 21.984], [9.776, 6.617, 21.979], [1.753, 1.363, 23.735], [9.45, 4.869, 23.795], [1.788, 10.002, 19.618], [3.733, 6.554, 18.286], [8.305, 6.614, 23.372], [5.64, 1.366, 22.274], [9.448, 1.359, 23.79], [8.303, 3.114, 23.377], [6.052, 10.083, 18.122], [1.8, 3.117, 21.782], [1.921, 3.182, 19.732], [4.549, 4.664, 18.519], [7.055, 3.114, 21.791], [3.44, 0.047, 18.537], [9.776, 3.117, 21.987], [1.064, 1.36, 20.066], [9.867, 8.282, 18.344], [9.769, 10.114, 21.974], [7.009, 8.363, 23.741], [9.908, 4.903, 18.367], [1.8, 10.11, 21.782], [1.804, 6.613, 21.782], [7.513, 3.103, 19.651], [7.268, 6.658, 19.675], [4.194, 1.368, 23.794], [4.561, 8.514, 18.416], [3.052, 6.612, 23.37], [3.124, 4.867, 19.978], [5.024, 1.362, 18.231], [2.109, 6.616, 19.634], [3.854, 8.834, 16.463], [0.603, 4.805, 20.102], [0.891, 9.603, 17.824], [0.39, 4.868, 22.268], [6.183, 7.137, 17.846], [1.756, 8.365, 23.739], [7.737, 1.18, 15.652], [0.56, 8.369, 20.117], [8.303, 10.113, 23.371], [7.006, 1.368, 23.75], [9.239, 0.2, 16.26], [5.844, 8.291, 20.125], [4.196, 4.859, 23.789], [0.389, 8.367, 22.264], [5.638, 8.365, 22.27], [8.619, 6.522, 17.918], [5.848, 1.352, 20.104], [5.89, 4.997, 19.997], [8.394, 1.396, 20.064], [8.877, 10.156, 18.175], [5.911, 7.838, 15.097], [7.35, 5.634, 15.544], [8.49, 7.758, 11.333], [4.378, 4.462, 16.362], [2.231, 6.652, 11.906], [6.529, 1.396, 13.68], [10.079, 10.011, 14.578], [4.184, 8.92, 14.539], [5.267, 5.68, 14.515], [8.033, 3.451, 15.986], [2.313, 0.17, 16.419], [7.321, 7.282, 16.304], [8.434, 8.32, 19.826], [5.7, 1.736, 9.683], [2.196, 3.157, 15.507], [10.394, 3.084, 12.588], [3.928, 8.004, 12.909], [1.138, 3.567, 17.917], [4.212, 1.713, 16.326], [4.222, 8.699, 10.653]]}, "structure_after_r2SCAN": {"cell_angstrom": [10.5, 10.5, 29.0], "elements": "O Si Si O O Si Si O O Si O O O O O O Si Si O O O O O Si O O O O O Si O O Si Si Si O O O O O Si O Si O O Si O Si O O O O O O Si Si Si O Si O Si O O O O O Si Si Si O O O O O Hf O O O O O Hf O Hf O Hf O O O O Hf O O O O O Hf O Hf Hf O Hf O O Hf Hf O O O O Hf O O Hf O O Hf Hf O Hf Hf O Hf Hf O O O Hf O O O O Hf O Hf O O Hf Hf O O O O O O O O O Ca Ca O Nb Ca Ca Ca Nb O O O O O O O Ca", "tags": "1000100101101101111100110000111110100111001011001001100111001011001001112222122121212212112222211222212112121122122112121111112121122112221111111111111111111111111", "positions_angstrom": [[9.94, 3.519, 9.672], [0.858, 0.258, 6.592], [0.683, 7.931, 6.244], [0.767, 7.976, 7.874], [4.47, 3.484, 14.17], [5.648, 7.048, 6.498], [1.409, 3.101, 6.657], [5.028, 3.519, 11.544], [6.904, 7.275, 5.446], [1.082, 2.34, 12.228], [0.094, 8.88, 12.468], [8.52, 2.298, 8.119], [5.726, 3.519, 17.97], [6.158, 0.217, 11.808], [2.857, 6.079, 7.963], [0.758, 0.894, 12.774], [3.823, 3.811, 12.667], [3.473, 3.508, 15.565], [8.165, 0.87, 10.006], [2.026, 8.809, 10.079], [10.346, 3.455, 6.398], [1.143, 9.414, 5.71], [2.659, 8.806, 19.747], [8.745, 3.76, 12.416], [4.306, 6.373, 5.842], [8.108, 4.556, 6.898], [7.948, 8.412, 7.531], [8.141, 2.042, 5.646], [7.834, 3.452, 13.657], [8.649, 2.438, 9.725], [-0.084, 6.906, 10.758], [3.841, 6.566, 10.318], [5.458, 3.361, 9.927], [8.178, 8.204, 5.91], [6.602, 0.547, 10.343], [1.36, 10.481, 8.114], [1.685, 6.778, 5.716], [1.302, 2.165, 10.635], [6.196, 9.636, 9.481], [3.401, 5.329, 12.785], [8.206, 0.493, 6.2], [6.148, 6.028, 7.646], [8.838, 6.369, 10.731], [6.993, 0.261, 7.294], [2.555, 2.821, 12.663], [0.505, 10.027, 13.584], [1.627, 2.932, 8.244], [8.802, 3.104, 6.723], [10.017, 9.407, 9.813], [5.395, 8.51, 7.228], [6.852, 3.969, 9.149], [8.07, 2.928, 11.179], [4.264, 4.123, 9.145], [9.749, 0.4, 6.714], [2.838, 5.842, 6.37], [1.057, 3.404, 9.649], [9.852, 8.466, 11.103], [4.502, 0.35, 14.056], [6.639, 9.308, 7.963], [1.596, 1.596, 6.024], [0.432, 3.584, 16.236], [2.412, 4.269, 6.084], [1.886, 9.65, 14.33], [8.628, 5.313, 11.9], [9.667, 7.594, 5.72], [8.064, 9.692, 5.205], [3.28, 5.421, 9.38], [0.899, 9.18, 8.965], [7.376, 5.182, 8.215], [8.328, 6.014, 9.24], [-0.039, 2.019, 16.187], [1.876, 4.771, 10.064], [4.088, 7.015, 21.888], [3.758, 8.764, 23.699], [2.609, 10.515, 23.273], [6.566, 5.265, 23.652], [8.416, 3.631, 18.015], [9.011, 8.768, 23.696], [6.609, 10.518, 21.693], [3.236, 3.193, 18.716], [-0.055, 1.765, 22.166], [8.39, 8.853, 16.252], [5.202, 5.264, 22.174], [8.05, 5.359, 19.828], [2.612, 3.514, 23.27], [1.314, 5.27, 23.649], [0.282, 7.019, 18.087], [6.615, 7.009, 21.691], [9.797, 4.691, 15.98], [7.036, 10.606, 19.604], [4.085, 3.515, 21.88], [4.084, 10.518, 21.888], [9.336, 7.018, 21.883], [1.313, 1.765, 23.639], [9.01, 5.27, 23.699], [1.352, 10.407, 19.518], [3.306, 6.96, 18.2], [7.865, 7.015, 23.276], [5.2, 1.767, 22.178], [9.008, 1.761, 23.694], [7.863, 3.516, 23.281], [5.645, 10.478, 18.051], [1.36, 3.519, 21.686], [1.504, 3.58, 19.639], [4.127, 5.063, 18.434], [6.615, 3.516, 21.695], [3.018, 0.43, 18.448], [9.336, 3.519, 21.891], [0.65, 1.762, 19.96], [9.444, 8.649, 18.269], [9.329, 10.515, 21.878], [6.569, 8.765, 23.645], [9.507, 5.274, 18.268], [1.36, 10.512, 21.686], [1.364, 7.014, 21.686], [7.091, 3.493, 19.562], [6.851, 7.028, 19.594], [3.754, 1.77, 23.698], [4.157, 8.903, 18.366], [2.612, 7.014, 23.274], [2.7, 5.27, 19.884], [4.605, 1.752, 18.155], [1.688, 7.014, 19.545], [3.528, 9.246, 16.377], [0.18, 5.188, 19.999], [0.462, 9.996, 17.707], [-0.05, 5.269, 22.172], [5.777, 7.497, 17.761], [1.316, 8.767, 23.643], [7.437, 1.481, 15.611], [0.132, 8.777, 20.019], [7.863, 10.514, 23.275], [6.566, 1.769, 23.654], [8.958, 0.56, 16.25], [5.418, 8.68, 20.032], [3.756, 5.261, 23.693], [-0.051, 8.769, 22.168], [5.198, 8.766, 22.174], [8.205, 6.876, 17.827], [5.426, 1.755, 20.015], [5.465, 5.388, 19.904], [7.969, 1.796, 19.985], [8.492, 10.55, 18.133], [5.59, 8.238, 15.048], [6.94, 5.98, 15.424], [8.31, 7.878, 11.195], [3.98, 4.87, 16.282], [2.083, 6.853, 11.782], [6.354, 1.597, 13.608], [9.845, 10.26, 14.622], [3.9, 9.264, 14.492], [4.851, 6.116, 14.353], [7.644, 3.795, 15.898], [1.929, 0.504, 16.315], [6.963, 7.609, 16.244], [8.003, 8.691, 19.733], [5.672, 1.774, 9.701], [1.843, 3.619, 15.348], [10.359, 3.379, 12.551], [3.751, 8.107, 12.962], [0.778, 3.987, 17.796], [3.759, 2.09, 16.262], [4.22, 8.798, 10.736]]}, "run_times": ["melt and quench of 2 cells with the learned potential PET-MAD, 64 runs (163 atoms): 3,437 to 7,328 s each on 4 vCPUs (AMD EPYC).", "r²SCAN relaxation, 128 runs (163 atoms): 124 to 927 s each on 16 vCPUs (AMD EPYC, Intel Xeon).", "HSE06 single point, 4 runs (163 atoms): 582 to 1,084 s each on 16 vCPUs (AMD EPYC, Intel Xeon)."]}